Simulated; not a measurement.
{"formula": "Ni4Ir3", "space_group": "I4/mmm", "property": "surface energy and work function", "of": {"face": "(1 0 1)", "termination": "half a plane of Ni, with half a plane of Ir at 0.37 Å, half a plane of Ni at 0.73 Å, Ir at 1.13 Å, Ni at 1.49 Å and Ni at 1.87 Å beneath it as cut"}, "method": {"name": "r²SCAN on a slab", "program": "dft", "known_error": "In our r²SCAN tests on four faces of Fe and Ni, work functions were 0.25 to 1.0 eV too low, and Fe's mean surface energy matched measurement; other magnets' are untested."}, "notes": ["The slab was started in the crystal's magnetic order, and no other was tried at the face.", "The surface stress is rough: in our test on one face of a metal, it went from 0.8 to 1.9 N/m with the mesh and the thickness.", "The moments are sizes, for each element's outermost atoms, however deep those lie. Each is within a sphere whose radius is about 0.4 of its atom's shortest bond, so a change in that bond at the face changes the value by that alone.", "The cut isn't flat, but goes round some atoms.", "The slab is bare and stoichiometric. A learned potential (PET-OMat) chose its cut and starting positions, from which r²SCAN relaxed it. A reconstruction may have been missed, and no other thickness was tried.", "The values leave out spin–orbit coupling.", "The remaining notes are on the crystal's structure and ground state.", "The magnetic orders were compared without spin–orbit coupling, which is strong on Ir, and can change which is lowest.", "r²SCAN can give a metal moments that are too large, or that the real one lacks, and can choose the wrong order."], "caution": "The crystal's structure or ground state is in some doubt; see the notes after the results.", "structure": {"cell": {"a": 2.654, "c": 24.546}, "sites": [["Ni", "4e", 0, 0, 0.1386], ["Ni", "4e", 0, 0, 0.4281], ["Ir", "2a", 0, 0, 0], ["Ir", "4e", 0, 0, 0.2887]], "relaxed_in": "r²SCAN", "starting_structure": "a calculated one from the Alexandria database", "slab": {"atoms": 56, "thickness_A": 10.6, "surface_cell": {"a": 2.65, "b": 24.69, "gamma": 90.0}}}, "values": {"surface_energy_J_per_m2": 2.52, "work_function_eV": 4.7, "tensile_surface_stress_averaged_over_directions_N_per_m": 1.8, "outer_atoms_move_out_from_slab_middle_A": {"Ni": -0.27}, "moment_within_spheres_of_topmost_atoms_μB": {"Ni": 0.96, "Ir": 0.67}, "their_moment_within_spheres_in_the_crystal_μB": {"Ni": 0.8, "Ir": 0.71}}, "ground_state": {"method": "r²SCAN", "program": "dft", "energy_above_hull_meV_per_atom": 76, "magnetic_order": "antiferromagnetic", "kind_of_order_is_decided_in_this_method": false}, "notes_on_the_results": {"notes": ["The cut breaks 24.4 Ni–Ir (2.58 to 2.59 Å), 24.4 Ni–Ni (2.49 to 2.65 Å) and 15.3 Ir–Ir (2.65 to 2.67 Å) bonds per nm², for the two new faces together.", "Another cut of this face gives 2.53 J/m².", "The remaining notes are on the crystal's structure and ground state.", "The magnetic order is undecided, since the lowest states are too close to rank with confidence."]}, "run_times": {"this_property": ["The learned potential PET-OMat, first guess at the structure, which DFT may not use (14 atoms): 7 s on 4 vCPUs (AMD EPYC).", "The learned potential PET-OMat, screening and relaxations of candidate slabs, 4 runs (at most 96 atoms): from 26 s (1 face) to 2.5 min (11 faces) on 16 vCPUs, summing to 4.7 min.", "r²SCAN relaxation in a fixed cell, 5 runs (spin-polarised, cell with vacuum): from 60 s (14 atoms, 196 k-points, 4 steps) to 24 min (70 atoms, 28 k-points, 5 steps) on 16 vCPUs (Intel Xeon), summing to 47 min.", "r²SCAN single point, 8 runs (spin-polarised): from 26 s (14 atoms, 1,323 k-points) to 18 min (70 atoms, 63 k-points, cell with vacuum) on 16 vCPUs (Intel Xeon), summing to 47 min.", "Together these used 26 vCPU-hours.", "These runs were for 5 cuts of its faces together."]}}